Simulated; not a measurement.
{"fragment": "OH", "formula": "HO", "covered_by": "CO*, 10 in the cell, or 9.0 a nm²", "face": "Mo(321)", "about": "Part of a network of reactions for the thermal atomic layer deposition of Mo on itself. The slab was cut from the crystal at rev-vdW-DF2's lattice (a = 3.149 Å), and is 8.2 Å thick, with its lowest 45% of atoms held. It has narrow (110) terraces, between close-packed steps. In rev-vdW-DF2's tests of this slab with Cl, CO and an adatom, a finer k-mesh than the energies' moved an energy of adsorption by up to 0.02 eV (0.9%), a wider cell (where the site was the same) by 0.010 eV (0.5%), and more held layers by 0.007 eV (0.4%), where the percentages are of those energies' mean size.", "method": "Plane-wave PAW DFT in our DFT code. rev-vdW-DF2 made the structures and vibrations, from starts that learned potentials proposed, and r²SCAN+rVV10, optB88-vdW and RPBE are single points on those structures. optB88-vdW is close kin to rev-vdW-DF2, so their agreement shows little. RPBE has no dispersion, so it binds large fragments too weakly, to the slab and to each other. A star marks what is adsorbed. Energies are electronic, with no zero-point energy unless they say so. PET-MAD ran with D3 dispersion. The slab is Mo66, with its lowest 30 atoms held, in a cell of 1.11 nm² by 25 Å, with a dipole correction. Its k-mesh is 2×2 shifted for structures and 3×3 for energies, which are extrapolated from a Gaussian smearing of 0.2 eV. Each energy had a search for lower electronic states. rev-vdW-DF2's also tested for a magnet, and the other methods have spin only where it found one. In a bond or a structure the slab's atoms are marked (s) and the layer's (l), and z is from the slab's highest atom under the layer alone. Atoms count as bonded within 1.22 times the sum of their covalent radii plus 0.1 Å, and hollows of different stacking aren't told apart. Wavenumbers are with the slab held still, so by the reduced mass the stretch of a bond to one of its atoms is too low, by up to about half where that atom is much the lighter. The layer is held still too, so the stretch of a heavy atom's bond to one of its light atoms can be several times too low. The layer's copies are spectators, and whatever the equation names is added to them. Every structure has that same count, which stay whole on the slab but are arranged anew, and its energy is taken against the layer alone, as its own search arranged it, which needn't be the lowest way. What is added can squeeze the spectators into the rest of a small cell, which can cost more than on a wide face at this coverage. Only a metal atom that is added, bare or in a complex, may bond to spectators, and not if one of its ligands is their like. Any other bond to one counts as another species, and so as another step. Whether such a layer would form, or last at a process's temperature, isn't tested here.", "the_layer_alone_in_rev-vdW-DF2": {"copies_by_their_bonds": {"C to 4 Mo; O to 1 Mo": 3, "C to 3 Mo; O to 2 Mo": 2, "C to 1 Mo": 2, "C to 2 Mo; O to 1 Mo": 1, "C to 3 Mo": 1, "C to 3 Mo; O to 1 Mo": 1}}, "known_errors": ["Against 9 binding energies of H, O and small molecules on Ru, Rh and Ir, derived from measurements, the mean absolute error was 0.33 eV (29% of the mean size) in rev-vdW-DF2, 0.49 (43%) in r²SCAN+rVV10, 0.33 (29%) in optB88-vdW and 0.29 (25%) in RPBE. In rev-vdW-DF2, all of them were too strong. RPBE's error is mostly that of NH₃ and two alkanes, which it binds too weakly or not at all. In rev-vdW-DF2, 7 differences between them of over 0.2 eV (0.61 on average) were 25% off, and 100% had the right sign. So rev-vdW-DF2 missed our pass mark (0.2 eV and 25%, with differences under 50% off and 85% right in sign). Trends between faces are barely tested. No measured case had a halogen, a precursor or a large ligand, or was on Mo or a compound.", "That check is of clean faces. Among spectators only two values were checked, water's binding among O on Ru and CO's barrier to burning among O on Rh (with 0.44 of a layer, against the measured 0.5), and the mean absolute error was 0.18 eV (20% of the mean size) in rev-vdW-DF2, 0.33 (37%) in r²SCAN+rVV10, 0.18 (21%) in optB88-vdW and 0.27 (30%) in RPBE. These are too few for a pass.", "A lower arrangement may exist. A fragment that is no step's reactant has seldom had such a start.", "Of 161 random states and tops on covered faces, a search twice as long from another seed found one lower by over 0.1 eV for 29 (18%), by 1.12 eV at most, and only a higher one for 25. It found one for 1 of the 2 that had none.", "In 14 random cases with no spin in the narrower cells, VASP's r²SCAN+rVV10 gave the saddles' heights over their two ends within 0.008 eV of this program's on average (1.0% of their mean size), and 0.04 eV at worst."], "search": "The learned potential PET-MAD relaxed 68 starts, and then 32 changes to the lowest. Some were set aside, as it bonded to a spectator (4 starts). Another learned potential relaxed the lowest again. DFT relaxed 5 of the proposed structures.", "reaction": "H2O(g) → OH* + 0.5 H2(g)", "its_energy_eV": {"covered": {"rev-vdW-DF2": -1.25, "r²SCAN+rVV10": -1.25, "optB88-vdW": -1.23, "RPBE": -0.39, "range": "0.86 eV, 83% of their mean size (0.02 eV without RPBE)", "signs": "agree"}, "clean": {"rev-vdW-DF2": -1.81, "r²SCAN+rVV10": -1.99, "optB88-vdW": -1.86, "RPBE": -1.45}}, "rise_from_the_clean_face_eV": {"rev-vdW-DF2": 0.56, "r²SCAN+rVV10": 0.74, "optB88-vdW": 0.63, "RPBE": 1.06, "range": "0.50 eV, 67% of their mean size (0.18 eV without RPBE)", "signs": "agree"}, "in_rev-vdW-DF2": {"bonded": "O to 3 Mo", "bonded_on_the_clean_face": "O to 2 Mo", "bonds_to_the_slab_Å": {"O1–Mo(s)": [2.16, 2.16, 2.21]}, "own_bonds_Å": {"O1–H2": 0.98}, "bader_charge_e": -0.56, "bader_charges_e": {"O1": -1.16, "H2": 0.61}, "work_function_eV": {"the_layer_alone": 5.98, "with_it": 5.75}, "wavenumbers_cm-1": "284 315 463 652 669 3566", "to_the_nearest_spectators_Å": ["O1–C(l) 2.75", "O1–C(l) 3.12", "O1–O(l) 3.18"], "structure_Å": "O1 0.00 0.00 0.64; H2 -0.26 -0.30 1.54; Mo(s) -1.35 0.72 -0.95; Mo(s) 0.67 -1.22 -1.00; Mo(s) 1.51 1.23 -0.29; C(l) -0.90 -2.45 -0.22; C(l) -2.96 -0.57 -0.18; O(l) -1.37 2.64 1.78"}, "run_times": ["a search for a fragment's layers with the learned potential PET-MAD (110 atoms): 4,876 s on 16 vCPUs (AMD EPYC).", "anneals by molecular dynamics, and relaxations with a learned potential, and not DFT (86 atoms): 76 s on one shared H100.", "relaxations with a learned potential, and not DFT, 2 runs (86 to 88 atoms): 1 s each on one shared H100.", "rev-vdW-DF2 relaxation of a slab in our DFT code, 10 runs (86 to 88 atoms): 94 to 992 s each on 16 vCPUs (AMD EPYC, Intel Xeon).", "rev-vdW-DF2 single point on a slab in our DFT code, with a search for lower electronic states, 3 runs (86 to 88 atoms): 34 to 448 s each on 16 vCPUs (AMD EPYC).", "a search for a fragment's poses with the learned potential PET-MAD (68 atoms): 116 s on 16 vCPUs (AMD EPYC).", "a search for a fragment's poses among spectators with the learned potential PET-MAD (88 atoms): 482 s on 16 vCPUs (AMD EPYC).", "r²SCAN+rVV10 single point on a slab in our DFT code, with a search for lower electronic states, 2 runs (86 to 88 atoms): 206 to 232 s each on 16 vCPUs (AMD EPYC, Intel Xeon).", "optB88-vdW single point on a slab in our DFT code, with a search for lower electronic states, 2 runs (86 to 88 atoms): 91 to 204 s each on 16 vCPUs (AMD EPYC, Intel Xeon).", "RPBE single point on a slab in our DFT code, with a search for lower electronic states, 2 runs (86 to 88 atoms): 48 to 72 s each on 16 vCPUs (AMD EPYC).", "rev-vdW-DF2 force constants of an adsorbate by finite differences in our DFT code (88 atoms): 263 s on 16 vCPUs (Intel Xeon)."]}